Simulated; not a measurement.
{"formula": "K2Zr(BO3)2", "space_group": "R-3m", "property": "quasiparticle band gap", "method": {"name": "G₀W₀ from r²SCAN, without phonons or spin–orbit coupling, but for the values that name the coupling", "program": "dft", "known_error": "In our tests on 47 oxides of early transition metals, G₀W₀ from r²SCAN was nearly always too wide: by 0.3 eV on average against ten band gaps, and by 1.2 against 37 edges of absorption. With Ti, V or Cr that is probably partly because our basis is incomplete."}, "notes": ["For the gap with spin–orbit coupling, each band edge is moved as the coupling moves it in r²SCAN.", "Excitons absorb light below this gap: by some tens of meV in a covalent semiconductor, by up to several tenths of an eV in an oxide, and by 1 to 4 eV where molecular ions or separate groups, such as NO₂⁻ or VO₄³⁻, hold them.", "The DFT code gives the quasiparticle levels, and our own scripts extrapolate them in plane waves and k-points and interpolate them onto a denser mesh of k-points.", "Coordinates of k are in the reciprocal axes of the conventional cell."], "caution": "Some of these results are doubtful; see the notes after them.", "structure": {"cell": {"a": 5.297, "c": 17.456}, "sites": [["K", "6c", 0, 0, 0.21], ["Zr", "3a", 0, 0, 0], ["B", "6c", 0, 0, 0.404], ["O", "18h", 0.15, 0.85, 0.5955]], "relaxed_in": "r²SCAN", "starting_structure": "a measured one from the Crystallography Open Database"}, "values": {"band_gap_eV": 6.53, "gap_type": "direct, or nearly so", "valence_top_at": "Γ", "conduction_bottom_at": "Γ", "least_direct_gap_eV": 6.53, "numerical_error_eV": 0.1, "quasiparticle_weight_at_valence_top": 0.78, "quasiparticle_weight_at_conduction_bottom": 0.83, "gap_between_the_same_states_in_r²SCAN_eV": 4.14, "gap_between_the_same_states_with_bare_exchange_eV": 15.2, "band_gap_with_spin_orbit_eV": 6.53, "least_direct_gap_with_spin_orbit_eV": 6.53}, "ground_state": {"method": "r²SCAN", "program": "dft", "energy_above_hull_meV_per_atom": 0, "band_gap_eV": 4.14, "magnetic_order": "none"}, "notes_on_the_results": {"notes": ["Other k-points, in another valley or along a flat band, lie so near an edge in energy that whether the gap is direct is too close to tell. Taken at face value, the valence band is 0.02 eV lower at a point near k = (0, 0, 0.78) than at Γ.", "On 50 k-points, with the screening and the empty bands cut off at 100 eV, G₀W₀'s gap is an unconverged 6.05 eV. Extrapolating the mesh, from 16 and 50 points, changes that by 0.00 eV. Extrapolating the basis, by runs with harder PAW files and cutoffs of up to 260 eV on a coarser mesh, and by a remainder that is fitted to higher cutoffs in small cells, changes it by +0.49 eV. The numerical error is about ±0.10 eV, mostly from the basis.", "Spin–orbit coupling changes r²SCAN's gap by under 0.02 eV."]}, "run_times": {"this_property": ["G₀W₀@r²SCAN quasiparticle energies with their ground state, 6 runs (11 atoms): from 7 s (4 k-points, 357 bands, 100 eV screening cutoff) to 23 s (4 k-points, 1,382 bands, 260 eV screening cutoff) on 4 vCPUs, summing to 78 s.", "r²SCAN single point with band energies (11 atoms, 108 k-points, bands at 8 k-points): 5 s on 4 vCPUs (AMD EPYC).", "r²SCAN+SOC single point with band energies (11 atoms, 108 k-points, with a search for the band edges over many further k-points): 7 s on 16 vCPUs (AMD EPYC).", "Together these used 7.4 vCPU-minutes."]}}